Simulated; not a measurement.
{"formula": "Zr4CuC2N", "space_group": "R-3m", "property": "Bader charges", "method": {"name": "r²SCAN, with Bader's analysis of the density", "program": "our DFT code", "known_error": "In our tests on over 100 crystals, our DFT code's and VASP's mean charges of an element differed by 0.01 e in the median, and by about 0.3 e at most, in perchlorates, where our DFT code's match a calculation with all the electrons."}, "notes": ["Sites are numbered by element in the order of the structure's list, and are given only where an element's atoms differ by 0.05 e or more.", "A Bader charge is not an oxidation state: in a salt it's usually smaller, and in an alloy it also counts how the atoms share the space.", "Our own script averages the atoms' charges, and gives any maximum of the density on a bond between two like atoms of a non-metal or metalloid to those atoms.", "Electrons between the atoms, as in an electride, count as an atom's unless the density has a maximum there."], "structure": {"cell": {"a": 3.318, "c": 35.743}, "sites": [["Zr", "6c", 0, 0, 0.1291], ["Zr", "6c", 0, 0, 0.3891], ["Cu", "3a", 0, 0, 0], ["C", "6c", 0, 0, 0.2419], ["N", "3b", 0, 0, 0.5]], "relaxed_in": "r²SCAN", "starting_structure": "a calculated one, made by putting other elements into a structure from the Materials Project or the Crystallography Open Database and relaxing it with the learned potential PET-OMat"}, "values": {"mean_charges_e": {"Zr": 1.85, "Cu": -1.25, "C": -2.12, "N": -1.9}, "charges_of_unlike_sites_e": {"Zr1": 2.01, "Zr2": 1.69}, "mean_basin_volumes_Å3": {"Zr": 12.5, "Cu": 21.3, "C": 14.4, "N": 13.3}}, "ground_state": {"method": "r²SCAN", "program": "our DFT code", "energy_above_hull_meV_per_atom": 90, "magnetic_order": "none"}, "run_times": {"this_property": ["Our DFT code, r²SCAN single point with Bader charges (8 atoms, 1,024 k-points): 21 s on 4 vCPUs (AMD EPYC)."]}}